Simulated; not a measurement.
{"formula": "Au12Zn3Al", "space_group": "P4/mmm", "property": "electric field gradients and quadrupole couplings", "method": {"name": "r²SCAN", "program": "dft", "known_error": "These runs use's own PAW data, which differ from the ground state's."}, "notes": ["The gradients are for atoms at rest. Vzz is the tensor's principal value of largest size. A coupling is the size of eQVzz/h, for the isotope's tabulated quadrupole moment Q (Stone, IAEA, INDC(NDS)-0833, 2021). A site's number counts its element's sites in the structure's order.", "Spin–orbit coupling is left out, which can move the gradients at and beside Au. In our tests it moved some heavy elements' by next to nothing, and Bi's in Bi₂Se₃ by over half."], "caution": "Some of these results are doubtful; see the notes after them.", "values": {"sites": {"Au1": {"Vzz_1e21_V_per_m2": -8.2, "asymmetry": 0.0, "Vzz_axis": "along c", "isotope": "197Au", "quadrupole_coupling_size_MHz": 109, "highest_NQR_line_MHz": 54.3}, "Au2": {"Vzz_1e21_V_per_m2": -8.01, "asymmetry": 0.0, "Vzz_axis": "along c", "isotope": "197Au", "quadrupole_coupling_size_MHz": 106, "highest_NQR_line_MHz": 53.0}, "Au3": {"Vzz_1e21_V_per_m2": -8.11, "asymmetry": 0.0, "Vzz_axis": "along c", "isotope": "197Au", "quadrupole_coupling_size_MHz": 107, "highest_NQR_line_MHz": 53.6}, "Au4": {"Vzz_1e21_V_per_m2": -9.45, "asymmetry": 0.05, "Vzz_axis": "at right angles to c", "isotope": "197Au", "quadrupole_coupling_size_MHz": 125, "highest_NQR_line_MHz": 62.5}, "Au5": {"Vzz_1e21_V_per_m2": -8.95, "asymmetry": 0.01, "Vzz_axis": "at right angles to c", "isotope": "197Au", "quadrupole_coupling_size_MHz": 118, "highest_NQR_line_MHz": 59.2}, "Zn1": {"Vzz_1e21_V_per_m2": null}, "Zn2": {"Vzz_1e21_V_per_m2": null}, "Al": {"Vzz_1e21_V_per_m2": null}}}, "structure": {"cell": {"a": 4.08, "c": 16.05}, "sites": [["Au", "1a", 0, 0, 0], ["Au", "1b", 0, 0, 0.5], ["Au", "2g", 0, 0, 0.2497], ["Au", "4i", 0, 0.5, 0.1247], ["Au", "4i", 0, 0.5, 0.3756], ["Zn", "1c", 0.5, 0.5, 0], ["Zn", "2h", 0.5, 0.5, 0.2491], ["Al", "1d", 0.5, 0.5, 0.5]], "relaxed_in": "r²SCAN", "starting_structure": "a calculated one from the Alexandria database"}, "ground_state": {"method": "r²SCAN", "program": "dft", "energy_above_hull_meV_per_atom": 43, "magnetic_order": "none"}, "notes_on_the_results": {"notes": ["In 10²¹ V/m², Vzz comes out as +0.07 (asymmetry 0.00) at Zn1, +0.12 (asymmetry 0.00) at Zn2 and −0.13 (asymmetry 0.00) at Al. That isn't given as a value, since it changes much with the k-points.", "At Au3, a coarser mesh of k-points changes the gradient by 6%.", "At Au4, a coarser mesh of k-points changes the gradient by 7%.", "At Au5, a coarser mesh of k-points changes the gradient by 6%.", "By Löwdin's projections in the DFT code, Au1's d orbitals hold 9.77 electrons, and dxy + dx²−y² − (dxz + dyz)/2 − dz² is +0.01, with z along the axis of Vzz; Au4's d orbitals hold 9.78 electrons, and dxy + dx²−y² − (dxz + dyz)/2 − dz² is +0.01, with z along the axis of Vzz; Au5's d orbitals hold 9.73 electrons, and dxy + dx²−y² − (dxz + dyz)/2 − dz² is −0.01, with z along the axis of Vzz. These counts move charge from anions to cations, so they compare only between sites with like neighbours, and to about 0.03 electron. A positive imbalance makes Vzz more positive, but uneven p orbitals, which aren't counted, often outweigh it.", "The gradient at Au1, Au2, Au3, Au4 and Au5 is less sure than the known error says. Those of linear gold(I) were 11 to 38% too small, and those of square-planar gold(III) up to 1.9 mm/s off, most of all where the measured one is near zero."]}, "run_times": {"this_property": ["r²SCAN single point with electric field gradients (16 atoms, 676 k-points): 2.2 min on 4 vCPUs (Intel Xeon).", "r²SCAN single point with electric field gradients on a coarser k-mesh as a check (16 atoms, 324 k-points): 28 s on 4 vCPUs (Intel Xeon).", "r²SCAN single point (16 atoms, 768 k-points): 54 s on 16 vCPUs (Intel Xeon).", "Together these used 25 vCPU-minutes."]}}